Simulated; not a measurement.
{"formula": "LaSc3Se6", "space_group": "P2_1/m", "property": "elastic stiffness", "method": {"name": "r²SCAN, from the stresses under strains of about 1% with the atoms relaxed, at 0 K", "program": "dft", "known_error": "In our tests of r²SCAN on semiconductors and insulators without moments, the bulk modulus was typically 6% from the measured one (167 crystals), and the shear modulus 4%, mostly too high (57)."}, "notes": ["The constants are the independent ones, in Voigt's notation, with x along a and y in the plane of a and b.", "The first three moduli are a polycrystal's, as Hill's means of Reuss's and Voigt's bounds, and they give the sound speeds and the Debye temperature. The hydrostatic bulk modulus is a single crystal's, in the limit of zero pressure. The minimum conductivity is Cahill's estimate of what vibrations alone would carry in the same solid fully disordered, at high temperature, and isn't the crystal's.", "An elastically stable crystal can still have unstable vibrations."], "values": {"bulk_modulus_GPa": 66.9, "shear_modulus_GPa": 32.4, "young_modulus_GPa": 83.7, "poisson_ratio": 0.29, "elastically_stable": true, "elastic_constants_GPa": {"C11": 95.3, "C12": 34.9, "C13": 52.6, "C22": 120, "C23": 50.5, "C33": 120, "C44": 40.1, "C55": 32.2, "C66": 30.1, "C15": 9.8, "C25": 0.8, "C35": -8.3, "C46": -3.3}, "density_g_per_cm3": 5.11, "hydrostatic_bulk_modulus_GPa": 66.0, "bulk_modulus_bounds_GPa": [66.0, 67.9], "shear_modulus_bounds_GPa": [31.2, 33.6], "universal_anisotropy_index": 0.43, "bulk_over_shear_modulus": 2.07, "young_moduli_along_x_y_z_GPa": [65.3, 96.4, 76.3], "linear_compressibilities_along_x_y_z_per_TPa": [7.17, 5.0, 2.98], "longitudinal_sound_speed_km_per_s": 4.64, "transverse_sound_speed_km_per_s": 2.52, "mean_sound_speed_km_per_s": 2.81, "debye_temperature_K": 289, "minimum_lattice_thermal_conductivity_W_per_m_K": 0.64}, "structure": {"cell": {"a": 11.262, "b": 3.996, "c": 11.454, "beta": 109.63}, "sites": [["La", "2e", 0.0533, 0.25, 0.2013], ["Sc", "2e", 0.1601, 0.25, 0.5905], ["Sc", "2e", 0.4478, 0.25, 0.3374], ["Sc", "2e", 0.6788, 0.25, 0.9974], ["Se", "2e", 0.1268, 0.25, 0.9662], ["Se", "2e", 0.3892, 0.25, 0.5555], ["Se", "2e", 0.4769, 0.25, 0.1132], ["Se", "2e", 0.7226, 0.25, 0.7661], ["Se", "2e", 0.7948, 0.25, 0.2508], ["Se", "2e", 0.9183, 0.25, 0.5851]], "relaxed_in": "r²SCAN", "starting_structure": "a calculated one from the Alexandria database"}, "ground_state": {"method": "r²SCAN", "program": "dft", "energy_above_hull_meV_per_atom": 36, "magnetic_order": "none"}, "notes_on_the_results": {"notes": ["The remaining notes are on the crystal's structure and ground state.", "At its size, the gap in r²SCAN is typically 20 to 40% too narrow, by our tests, and can be under half the real one."]}, "run_times": {"this_property": ["r²SCAN relaxation in a fixed cell for the elastic constants, 5 runs (20 atoms, 120 k-points): from 2.0 min (4 steps) to 3.5 min (5 steps) on 4 vCPUs, summing to 14 min.", "r²SCAN relaxation in a fixed cell for the elastic constants, 4 runs (20 atoms, 120 k-points, 5 steps): 67 s to 1.8 min each on 16 vCPUs (AMD EPYC), summing to 5.6 min.", "r²SCAN single point for the elastic constants (20 atoms, 120 k-points): 43 s on 4 vCPUs (Intel Xeon 6975P-C).", "Together these used 2.5 vCPU-hours."]}}